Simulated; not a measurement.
{"formula": "Pr3Cu4Sn4", "space_group": "Immm", "property": "electric field gradients and quadrupole couplings", "method": {"name": "r²SCAN", "program": "our DFT code", "known_error": "In our tests on 74 crystals, 83 quadrupole couplings of various elements lay typically 10% from the measured ones, and within 25% four times in five, though small ones can be far off."}, "notes": ["The gradients are for atoms at rest. Vzz is the tensor's principal value of largest size. A coupling is the size of eQVzz/h, for the isotope's tabulated quadrupole moment Q (Stone, IAEA, INDC(NDS)-0833, 2021). A site's number counts its element's sites in the structure's order.", "Spin–orbit coupling is left out, which can move the gradients at and beside Sn. In our tests it moved some heavy elements' by next to nothing, and Bi's in Bi₂Se₃ by over half.", "In our tests on five metals of lanthanides with 4f in the core, each relaxed in both codes, our DFT code's and VASP's gradients at atoms other than the lanthanide and Pt differed by up to a quarter, and small ones and their asymmetries by more.", "Any hyperfine field from the 4f moments of Pr is left out.", "The remaining notes are on the crystal's structure and ground state.", "Pr is calculated as trivalent, with its 4f electrons held in the core, so their moment and levels are left out. Its PAW file is pslibrary's, regenerated with an added f projector that was set by agreement with VASP.", "The ground state's values with spin–orbit coupling are our DFT code's without it, plus the changes that VASP finds in r²SCAN, since our DFT code can't add it with our PAW files that hold 4f electrons in the core."], "caution": "Some of these results are doubtful; see the notes after them.", "structure": {"cell": {"a": 4.593, "b": 7.027, "c": 15.108}, "sites": [["Pr", "2a", 0, 0, 0], ["Pr", "4j", 0.5, 0, 0.3657], ["Cu", "8l", 0, 0.3193, 0.3332], ["Sn", "4h", 0, 0.1993, 0.5], ["Sn", "4i", 0, 0, 0.2164]], "relaxed_in": "r²SCAN", "starting_structure": "a calculated one from the Materials Project"}, "values": {"sites": {"Pr1": {"Vzz_1e21_V_per_m2": null}, "Pr2": {"Vzz_1e21_V_per_m2": null}, "Cu": {"Vzz_1e21_V_per_m2": -1.7, "asymmetry": 0.66, "Vzz_axis": "at 20° to its shortest bond (to Cu)", "isotope": "63Cu", "quadrupole_coupling_size_MHz": 9.06, "highest_NQR_line_MHz": 4.85}, "Sn1": {"Vzz_1e21_V_per_m2": 9.86, "asymmetry": 0.68}, "Sn2": {"Vzz_1e21_V_per_m2": 11.0, "asymmetry": 0.67}}}, "ground_state": {"method": "r²SCAN", "program": "our DFT code", "energy_above_hull_meV_per_atom": 0, "magnetic_order_without_4f_moments": "none"}, "notes_on_the_results": {"notes": ["In 10²¹ V/m², Vzz comes out as −6.64 (asymmetry 0.30) at Pr1 and +4.55 (asymmetry 0.14) at Pr2. That isn't given as a value, since the 4f electrons are frozen as a round shell, which leaves out their own gradient.", "By Löwdin's projections, Cu's d orbitals hold 9.76 electrons, and dxy + dx²−y² − (dxz + dyz)/2 − dz² is +0.01, with z along the axis of Vzz. These counts move charge from anions to cations, so they compare only between sites with like neighbours, and to about 0.03 electron. A positive imbalance makes Vzz more positive, but uneven p orbitals, which aren't counted, often outweigh it.", "At Sn1 and Sn2, a coarser mesh of k-points may change the gradient by up to a quarter, or by 0.04 × 10²¹ V/m² where it is small."]}, "run_times": {"this_property": ["Our DFT code, r²SCAN single point with electric field gradients, 2 runs (11 atoms): 13 s (432 k-points) and 28 s (960 k-points) on 16 vCPUs (AMD EPYC).", "Our DFT code, r²SCAN single point (11 atoms, 432 k-points): 18 s on 16 vCPUs (AMD EPYC).", "Together these used 16 vCPU-minutes."]}}